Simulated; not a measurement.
{"formula": "Na3Cr3GeO8", "space_group": "R-3m", "property": "refractive index and optical absorption", "method": {"name": "r²SCAN+U by independent particles, moved to HSE06's gap, without excitons, local fields, phonons or spin–orbit coupling", "program": "dft", "known_error": "We have no test on magnets, and in our tests on 54 other crystals with direct gaps over 1.2 eV, it missed the refractive index measured below the gap by 3% on average."}, "notes": ["In a magnet one shift for all transitions is crude, and those within an ion's own shell, which colour many such crystals, are missing. Its magnetic order, with its orbitals, has less symmetry than the given structure, and so adds to any difference between polarisations. Domains, or warmth, would average that part out.", "The onsets share the error of HSE06's gap. In our tests on 44 magnetic insulators of 3d metals, HSE06 missed the measured gap, mostly an edge of absorption, by 0.7 eV on average, and was usually too wide.", "The remaining notes are on the crystal's structure and ground state.", "In our tests on oxides, the gap in r²SCAN with a U missed measured ones by 0.5 eV on average, and was about as often too wide as too narrow.", "r²SCAN+U can choose the wrong magnetic order, or give one to a crystal that really has none."], "caution": "Some of these results are doubtful; see the notes after them.", "structure": {"cell": {"a": 5.883, "c": 16.205}, "sites": [["Na", "9d", 0.5, 0, 0.5], ["Cr", "9e", 0.5, 0, 0], ["Ge", "3a", 0, 0, 0], ["O", "6c", 0, 0, 0.2681], ["O", "18h", 0.159, 0.841, 0.0628]], "relaxed_in": "r²SCAN+U (U = 1 eV on Cr)", "starting_structure": "a calculated one from the Alexandria database"}, "values": {"refractive_index_at_long_wavelengths": 1.88, "electronic_permittivity": 3.55, "refractive_index_at_589_nm": 1.92, "refractive_index_at_589_nm_by_polarisation": {"across c": 1.97, "along c": 1.8}, "birefringence_at_long_wavelengths": 0.16, "birefringence_at_589_nm": 0.175, "abbe_number": 37, "onset_of_direct_absorption_at_1_per_μm_eV": 5.17, "onset_above_band_gap_eV": 0.43, "onset_of_direct_absorption_at_10_per_μm_eV": 5.66, "direct_absorption_at_589_nm_per_μm": 0, "efficiency_of_an_ideal_solar_cell_0.5_μm_thick_by_direct_absorption_percent": 0.0}, "ground_state": {"method": "r²SCAN+U", "program": "dft", "energy_above_hull_meV_per_atom": 0, "magnetic_order": "antiferromagnetic", "kind_of_order_is_decided_in_this_method": false}, "notes_on_the_results": {"notes": ["Every transition is moved up by 1.52 eV, which makes the least direct gap 4.91 eV, as in HSE06. The band gap in HSE06 is 4.74 eV, and without phonons nothing is absorbed between the two.", "The transition across r²SCAN+U's least direct gap is weak: its Kane energy 2|p|²/m is 0.01 eV, as a mean over polarisations (0.02 across c and 0.00 along c). The first transition at that point whose mean Kane energy is 1 eV or more lies 1.58 eV higher.", "Some polarisation reaches 1 per μm at 5.15 eV, and at 5.28 eV all of them do, a spread of 0.13 eV. By axis, it is first reached at 5.16 eV across c and 5.27 eV along c.", "Up to 12 eV, the mean ε₂, smoothed by 0.1 eV, has peaks of 1.4 at 5.9 eV and 5.4 at 8.7 eV.", "The order of its spins splits polarisations that the given structure makes alike, so the spread of the onsets is unsure, and the birefringence may owe something to that order.", "The remaining notes are on the crystal's structure and ground state.", "The magnetic order is undecided, since the lowest states are too close to rank with confidence.", "In rougher runs, whose k-points may differ, another magnetic order lies only 0.6 meV per Cr above the one that is given, and has a gap in r²SCAN+U that is about 0.3 eV narrower.", "A non-collinear magnetic order, of which none was calculated, is likely to be lower.", "In its magnetic order, a distortion shifts atoms by up to 0.02 Å, which is averaged out in the structure that is given."]}, "run_times": {"this_property": ["HSE06 single point with band energies (30 atoms, 18 k-points, bands at 7 k-points, spin-polarised): 86 s on 16 vCPUs (AMD EPYC).", "r²SCAN+U single point with independent-particle optics (30 atoms, 140 k-points, 70-point k-mesh for the optics, 238 bands, k·p interpolation between the k-points, spin-polarised): 1.9 min on 16 vCPUs (AMD EPYC).", "r²SCAN+U single point with independent-particle optics (30 atoms, 140 k-points, 1 k-point for the optics, 74 empty bands, spin-polarised): 2.0 min on 16 vCPUs (AMD EPYC).", "Together these used 85 vCPU-minutes."]}}